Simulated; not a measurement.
{"formula": "ZrFePt2", "space_group": "P4/mmm", "property": "electric field gradients and quadrupole couplings", "method": {"name": "r²SCAN", "program": "dft", "known_error": "These runs use the DFT code's usual PAW data, as the ground state did."}, "notes": ["The gradients are for atoms at rest. Vzz is the tensor's principal value of largest size. A coupling is the size of eQVzz/h, for the isotope's tabulated quadrupole moment Q (Stone, IAEA, INDC(NDS)-0833, 2021).", "Spin–orbit coupling is left out, which can move the gradients at and beside Pt. In our tests it moved some heavy elements' by next to nothing, and Bi's in Bi₂Se₃ by over half.", "We haven't compared a gradient at Pt with measurement, so the known error doesn't cover it.", "The gradients are those of the magnetic state, whose order, uneven filling of the orbitals or slight distortion can give a site a gradient or an asymmetry that the structure's symmetry forbids. Where it makes a site's atoms differ, the largest is given. An NQR line leaves out the hyperfine field of that order, which would split it.", "The remaining notes are on the crystal's structure and ground state.", "r²SCAN puts the magnetic metals Cr, Fe and Co too low in energy beside many of their compounds, so one that has been made can seem unstable, most of all where that element is among its competing phases.", "r²SCAN can give a metal moments that are too large, or that the real one lacks, and can choose the wrong order."], "caution": "Some of these results are doubtful; see the notes after them.", "values": {"sites": {"Zr": {"Vzz_1e21_V_per_m2": -1.9, "asymmetry": 0.0, "isotope": "91Zr", "quadrupole_coupling_size_MHz": 8.08, "highest_NQR_line_MHz": 2.42}, "Fe": {"Vzz_1e21_V_per_m2": 5.99, "asymmetry": 0.0}, "Pt": {"Vzz_1e21_V_per_m2": -4.99, "asymmetry": 0.93, "Vzz_axis": "at right angles to c"}}}, "structure": {"cell": {"a": 3.97, "c": 3.977}, "sites": [["Zr", "1a", 0, 0, 0], ["Fe", "1c", 0.5, 0.5, 0], ["Pt", "2e", 0, 0.5, 0.5]], "relaxed_in": "r²SCAN", "starting_structure": "a calculated one from the Alexandria database"}, "ground_state": {"method": "r²SCAN", "program": "dft", "energy_above_hull_meV_per_atom": 95, "magnetic_order": "ferromagnetic"}, "notes_on_the_results": {"notes": ["By Löwdin's projections in the DFT code, Pt's d orbitals hold 8.95 electrons, and dxy + dx²−y² − (dxz + dyz)/2 − dz² is −0.02, with z along the axis of Vzz. These counts move charge from anions to cations, so they compare only between sites with like neighbours, and to about 0.03 electron. A positive imbalance makes Vzz more positive, but uneven p orbitals, which aren't counted, often outweigh it.", "The gradient at Pt is what is left of large parts that cancel.", "At Zr and Fe, a coarser mesh of k-points may change the gradient by up to a quarter, or by 0.04 × 10²¹ V/m² where it is small.", "Where the asymmetry is near 1, Vzz's sign and axis say little."]}, "run_times": {"this_property": ["r²SCAN single point with electric field gradients (4 atoms, 15,680 k-points, spin-polarised): 1.7 min on 16 vCPUs (Intel Xeon).", "r²SCAN single point with electric field gradients on a coarser k-mesh as a check (4 atoms, 6,300 k-points, spin-polarised): 1.8 min on 4 vCPUs (Intel Xeon).", "r²SCAN single point (4 atoms, 3,380 k-points, spin-polarised): 59 s on 4 vCPUs (AMD EPYC).", "Together these used 38 vCPU-minutes."]}}